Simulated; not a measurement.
{"formula": "Tl3AlCr2Se6", "space_group": "C2/m", "property": "magnetic ground state among collinear orders", "method": {"name": "r²SCAN", "program": "dft", "known_error": "On metals of V to Ni other than oxides and halides in our tests, it told rightly whether a magnet has a net moment or is an antiferromagnet in 82 of 96, made strong magnets' net moments 14% too large on average, and gave moments to 13 of 22 that have no magnetic order. Its competing phases and elements may have used any of our builds. Put on one zero, their energies agreed within 0.13 meV per atom in nine of ten, but about one magnetic run in fifty ended in another state."}, "notes": ["The moments are spins alone, and a site's is that within a sphere whose radius is about 0.4 of its atom's shortest bond.", "A label such as Se1 counts that element's sites, in the structure's order.", "The values with spin–orbit coupling rest on a further run, with no atom moved and the spins started along c. All the others leave it out.", "The polarisation is averaged over about 0.1 eV.", "Moments that are too large can reverse the polarisation's sign, as they do in iron.", "In our tests r²SCAN made most magnetic metals' net moments too large, a few by over half. A weak moment can be several times too large, and even a large one may not be real."], "caution": "Some of these results are doubtful; see the notes after them.", "structure": {"cell": {"a": 6.563, "b": 11.372, "c": 7.939, "beta": 106.02}, "sites": [["Tl", "2a", 0, 0, 0], ["Tl", "4g", 0, 0.334, 0], ["Al", "2d", 0, 0.5, 0.5], ["Cr", "4h", 0, 0.1666, 0.5], ["Se", "4i", 0.2269, 0, 0.6781], ["Se", "8j", 0.226, 0.3337, 0.679]], "relaxed_in": "r²SCAN", "starting_structure": "a calculated one from the Alexandria database"}, "values": {"magnetic_order": "ferromagnetic", "kind_of_order_is_decided_in_this_method": false, "net_moment_μB_per_formula_unit": 6.01, "magnetisation_T": 0.25, "site_moments_μB": {"Al": 0.05, "Cr": 2.98, "Se1": -0.07, "Se2": -0.08}, "spin_polarisation_at_fermi_level_percent": 73, "with_spin_orbit": {"sizes_of_spin_moments_μB": {"Cr": 2.99}, "net_spin_moment_μB_per_formula_unit": 6.01}, "without_it_on_the_same_k_points": {"sizes_of_spin_moments_μB": {"Cr": 2.98}, "net_spin_moment_μB_per_formula_unit": 6.0}, "list_of_orders": [{"order": "parallel spins", "energy_meV_per_magnetic_atom": 0}, {"order": "spins opposed in none of the Cr–Cr pairs at 3.79 Å and all at 7.94 Å", "energy_meV_per_magnetic_atom": 3.5}, {"order": "spins opposed in 1/3 of the Cr–Cr pairs at 3.79 Å and none at 7.94 Å", "energy_meV_per_magnetic_atom": 13.0}, {"order": "spins opposed in 1/3 of the Cr–Cr pairs at 3.79 Å and all at 7.94 Å", "energy_meV_per_magnetic_atom": 13.3}, {"order": "spins opposed in all of the Cr–Cr pairs at 3.79 Å and none at 7.94 Å", "energy_meV_per_magnetic_atom": 48}]}, "ground_state": {"method": "r²SCAN", "program": "dft", "energy_above_hull_meV_per_atom": 36}, "notes_on_the_results": {"notes": ["By their coarse meshes of k-points, the list's energies can be several meV off.", "The magnetic order is undecided, since the lowest states are too close to rank with confidence. One of them has opposed spins and no net moment, and the values are for another.", "This is the lowest state found from 12 collinear starts. The list's distances and energies, per Cr, are from rougher runs with fewer k-points, on the structure relaxed from parallel spins. With the two compared states relaxed and with the full k-points, the best other state lies 2.5 meV per Cr higher. The list leaves out further states, from +13.3 up.", "It isn't a half-metal: the minority spin has a gap of 0.18 eV, but the Fermi level lies 0.07 eV below it.", "The ground state's bands, in r²SCAN, touch or overlap only slightly, and that functional can close a real gap.", "Spin–orbit coupling takes the ground state's density of states at the Fermi level from 0.04 to 0.07 per eV per atom."]}}